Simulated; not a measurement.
{"formula": "Ba2FeOsO6", "space_group": "R-3m", "property": "effective masses", "method": {"name": "r²SCAN+U without spin–orbit coupling or phonons, as the bare bands' conductivity masses, averaged over each edge's carriers at 300 K", "program": "The DFT code and BoltzTraP2 26.3.1"}, "notes": ["A carrier's mass is the harmonic mean over directions.", "The distance to the next band is the least at one k-point, among the states within 0.1 eV of the edge.", "A density-of-states mass is that of one band with both spins which would hold as many carriers.", "Spin–orbit coupling on its heavy atoms can change the masses markedly.", "The moments are held in their order, which a real crystal may have lost at 300 K. Another order, even of nearly the same energy, can halve or double a heavy mass.", "These masses can depend strongly on the U, and with the same U two codes differed by a quarter in one of our tests. Real carriers in such a crystal may hop as small polarons, which are left out.", "Coordinates of k are in the reciprocal axes of the conventional cell.", "The remaining notes are on the crystal's structure and ground state.", "With spin–orbit coupling a gap in r²SCAN+U is usually too narrow, so it needn't be nearer the real one than the gap without.", "The magnetic orders were compared without spin–orbit coupling, which is strong on Os, and can change which is lowest.", "r²SCAN+U can choose the wrong magnetic order, or give one to a crystal that really has none."], "caution": "Some of these results are doubtful; see the notes after them.", "values": {"electron_mass_mₑ": 3.2, "electron_masses_by_direction_mₑ": {"in the ab plane": 2.3, "along c": 15}, "electron_density_of_states_mass_mₑ": 5.8, "effective_density_of_conduction_states_at_300_K_per_cm3": 3.5e+20, "conduction_bottom_at": "zone-boundary point k = (0, 0.5, 1)", "distance_to_the_next_conduction_band_of_its_spin_eV": 0.03, "distance_to_the_conduction_bottom_of_the_other_spin_eV": 0.43, "hole_mass_mₑ": 2.5, "hole_masses_by_direction_mₑ": {"in the ab plane": 2.9, "along c": 2.0}, "hole_density_of_states_mass_mₑ": 5.5, "effective_density_of_valence_states_at_300_K_per_cm3": 3.2e+20, "valence_top_at": "zone-boundary point k = (0, 0.5, 1)", "distance_to_the_next_valence_band_of_its_spin_eV": 0.0, "distance_to_the_valence_top_of_the_other_spin_eV": 1.15}, "structure": {"cell": {"a": 5.771, "c": 28.448}, "sites": [["Ba", "6c", 0, 0, 0.1286], ["Ba", "6c", 0, 0, 0.2837], ["Fe", "6c", 0, 0, 0.4057], ["Os", "3a", 0, 0, 0], ["Os", "3b", 0, 0, 0.5], ["O", "18h", 0.1535, 0.8465, 0.4572], ["O", "18h", 0.1611, 0.8389, 0.0392]], "relaxed_in": "r²SCAN+U (U = 2.5 eV on Fe)", "starting_structure": "a calculated one from the Alexandria database"}, "ground_state": {"method": "r²SCAN+U", "program": "dft", "energy_above_hull_meV_per_atom": 7, "magnetic_order": "ferrimagnetic"}, "notes_on_the_results": {"notes": ["Two bands of one spin meet at the valence top, to within 5 meV.", "The gap of these bands, 1.03 eV, is well under HSE06's, 2.22, but HSE06 can overstate the gaps of such compounds, so either may be the nearer.", "The remaining notes are on the crystal's structure and ground state.", "The crystal lies 7 meV per atom above another structure of this formula, one from our own calculations in space group Fm-3m.", "The crystal has moments on Os, which has no U, and in our tests on such compounds the gap in r²SCAN+U was typically a third of HSE06's."], "on_the_method": {"known_error": "We have no test on magnets or on bands as narrow as its electrons', whose masses depend strongly on the functional and the U, and whose real carriers often hop as small polarons."}}, "run_times": {"this_property": ["r²SCAN+U single point with band energies, 5 runs (20 atoms, 200 k-points, spin-polarised): from 26 s (bands at 28 k-points) to 1.8 min (bands at 320 k-points) on 16 vCPUs, summing to 4.4 min.", "BoltzTraP2, band interpolation and Boltzmann transport (20 atoms, 12 bands, 427 irreducible k-points): 8 s on 4 vCPUs (AMD EPYC).", "Together these used 71 vCPU-minutes."]}}